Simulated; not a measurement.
{"formula": "CuI", "space_group": "F-43m", "property": "the optical frequencies, with the atoms that move in each", "method": {"name": "lattice dynamics at Γ, starting from the crystal as relaxed in revPBE", "program": "our DFT code", "run_in": "revPBE", "as_run": ["Our DFT code calculated the vibrations at Γ by perturbation theory in revPBE, for the relaxed crystal."], "in_general": "The harmonic frequencies at the zone centre of the primitive cell are calculated in the ground state's own method and magnetic order, for a metal or an insulator. They leave out the longitudinal shift, anharmonicity and the rest of the zone, so they can't show that a crystal is stable. Against 15 or more crystals' measurements, r²SCAN's and HSE06's highest frequency was typically 2 or 3% off, more if soft. Our DFT code gives the force constants, or VASP the forces on displaced atoms, from which our own scripts take them. The scripts impose the crystal's symmetry and the acoustic sum rule, and find the modes."}, "notes": ["Our DFT code calculated the vibrations at Γ by perturbation theory in revPBE, for the relaxed crystal."], "values": {"lowest_optical_vibration_at_Γ_in_cm⁻¹": 109, "highest_vibration_at_Γ_without_the_longitudinal_shift_in_cm⁻¹": 109}, "structure": {"cell": {"a": 6.161}, "sites": [["Cu", "4a", 0, 0, 0], ["I", "4c", 0.25, 0.25, 0.25]], "relaxed_in": "revPBE", "starting_structure": "a measured one from the Crystallography Open Database"}, "notes_on_the_results": {"notes": ["Optical vibrations at Γ in cm⁻¹: 109 (×3). Its kinetic energy is 67% Cu and 33% I. In a polar crystal these are the transverse frequencies.", "Each element's frequency in cm⁻¹, if one of its atoms moved in every primitive cell, all in step, with the other atoms held, as a root mean square over sites and directions: Cu 89 and I 63. The root mean square of all the frequencies at Γ, with the three acoustic ones as zero, is 77 cm⁻¹."]}, "run_times": {"this_calculation": ["Our DFT code, revPBE DFPT Γ-point phonons with their ground state (2 atoms, 7×7×7 k-mesh): 6 s on 4 vCPUs (Intel Xeon)."]}}